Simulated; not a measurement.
{"formula": "Tc2Cl8F", "space_group": "C2/m", "property": "relaxed structure and formation energy", "method": {"name": "r²SCAN+rVV10", "program": "dft", "known_error": "On crystals of molecules or chains in our tests, it missed measured formation enthalpies by 0.07 eV per atom and volumes by 3% on average. Its competing phases and elements may have used any of our builds. Put on one zero, their energies agreed within 0.13 meV per atom in nine of ten, but about one magnetic run in fifty ended in another state."}, "notes": ["The hull is built from a list of measured and predicted phases of these elements, in the same method. Most of those were relaxed by a learned potential and then loosely by DFT, which in a few left the potential's cell as it was.", "In our tests the cohesive energies of 22 transition metals missed by 0.4 eV per atom on average, and a compound carries its elements' errors in proportion.", "The density takes Tc's mass number as 98.", "The states at the Fermi level are averaged over about 0.1 eV.", "A label such as Cl1 counts that element's sites, in the structure's order.", "The formation energy is relative to hcp Tc, Cl₂ molecules and F₂ molecules.", "Our list of phases has no other structure of this formula, so none was compared.", "Technetium has no stable isotope, so this crystal is radioactive.", "Without a U, r²SCAN+rVV10 can turn an insulating oxide or halide with moments into a metal.", "r²SCAN+rVV10 can give a metal moments that are too large, or that the real one lacks, and can choose the wrong order."], "structure": {"cell": {"a": 10.801, "b": 7.815, "c": 6.785, "beta": 101.31}, "sites": [["Tc", "4i", 0.0813, 0, 0.2941], ["Cl", "4i", 0.144, 0, 0.6438], ["Cl", "4i", 0.2764, 0, 0.2344], ["Cl", "8j", 0.0618, 0.2896, 0.2858], ["F", "2a", 0, 0, 0]], "relaxed_in": "r²SCAN+rVV10", "before_relaxation": {"source": "a calculated one from the Alexandria database", "space_group": "C2/m", "cell": {"a": 11.688, "b": 8.331, "c": 7.046, "beta": 102.22}, "sites": [["Tc", "4i", 0.0731, 0, 0.2951], ["Cl", "4i", 0.1343, 0, 0.6349], ["Cl", "4i", 0.2564, 0, 0.2476], ["Cl", "8j", 0.0521, 0.2727, 0.2824], ["F", "2a", 0, 0, 0]]}}, "values": {"formation_energy_eV_per_atom": -1.067, "energy_above_hull_meV_per_atom": 51, "cohesive_energy_eV_per_atom": 3.31, "band_gap_eV": 0.0, "states_at_fermi_level_per_eV_per_atom": 0.63, "unenhanced_sommerfeld_coefficient_mJ_per_K2_per_mol_of_atoms": 1.47, "density_g_per_cm3": 2.95, "volume_Å3_per_atom": 25.52, "magnetic_order": "antiferromagnetic", "kind_of_order_is_decided_in_this_method": true, "net_moment_μB_per_formula_unit": 0.0, "dimensions_of_bonding": 1, "is_polar": false, "nearest_neighbours_Å": {"Tc–F": 2.02, "Tc–Cl": 2.22}, "neighbours": {"Tc": "1 F at 2.02 Å and 5 Cl at 2.22 to 2.55 Å [TcFCl₅ octahedron, uneven bonds, angles 85 to 95°]", "Cl1": "2 Tc at 2.34 and 2.55 Å (94° apart)", "Cl2": "1 Tc at 2.22 Å", "Cl3": "1 Tc at 2.27 Å", "F": "2 Tc at 2.02 Å (180° apart)"}, "shortest_distances_of_other_pairs_Å": {"Tc–Tc": 3.58}, "lowest_mixture_of_other_formulas": [{"formula": "TcCl4", "space_group": "Pbca", "share_of_atoms": 0.795, "formation_energy_eV_per_atom": -1.039, "structure_is_from": "the Materials Project"}, {"formula": "TcF4", "space_group": "Fdd2", "share_of_atoms": 0.114, "formation_energy_eV_per_atom": -2.39, "structure_is_from": "our own calculations"}, {"formula": "Cl2", "space_group": "Cmce", "share_of_atoms": 0.091, "formation_energy_eV_per_atom": -0.207, "structure_is_from": "the Materials Project"}], "energy_above_that_mixture_meV_per_atom": 51}, "notes_on_the_results": {"notes": ["DFT reaches this structure both by itself and after a learned potential has taken the relaxation's first steps. No distortion of lower symmetry was looked for, except any that an order of spins or orbitals brings, so the crystal may be unstable against one.", "Through its 5 Cl and 1 F, Tc shares an edge with 1 Tc, and a corner with 1 Tc (Tc–F–Tc 180°).", "The strongest bonds, judged by their lengths, form chains, and the shortest contact between those is Cl–Cl at 3.29 Å.", "Its Fermi level lies about 0.3 eV below a gap of about 1.0 eV, with 2 holes between them for every 22 atoms."]}, "run_times": {"relaxation_and_ground_state": ["The learned potential PET-MAD, first guess at the structure, which DFT may not use (11 atoms): 9 s on 4 vCPUs (AMD EPYC).", "r²SCAN+rVV10 single point, 2 runs (11 atoms, 30 k-points, spin-polarised): 16 s each on 4 vCPUs (Intel Xeon).", "r²SCAN+rVV10 single point, 52 runs (light settings): from 4 s (11 atoms, 5×5×5 k-mesh) to 34 s (22 atoms, 72 k-points, spin-polarised) on 16 vCPUs (Intel Xeon), summing to 11 min.", "r²SCAN+rVV10 relaxation, 22 runs (spin-polarised): from 8 s (11 atoms, 60 k-points, 2 steps) to 72 s (22 atoms, 192 k-points, 2 steps) on 16 vCPUs (Intel Xeon), summing to 14 min.", "r²SCAN+rVV10 single point with band energies (22 atoms, 192 k-points, bands at 131 k-points, spin-polarised): 75 s on 16 vCPUs (Intel Xeon).", "Together these used 7.0 vCPU-hours."]}}